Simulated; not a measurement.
{"formula": "ScHfS3", "space_group": "P2_1/m", "property": "orbital make-up of the electronic states", "method": {"name": "r²SCAN, with Löwdin's projections of the states", "program": "our DFT code", "known_error": "In our tests on 61 crystals, our DFT code and VASP agreed within 0.05 eV on a centre and 1 point on a share nine times in ten, but another choice of orbitals often changes a share by 10 to 60% of itself, and typically moves a centre by 0.1 eV, or by 0.3 for an early metal's d and 0.7 for a metal's p."}, "notes": ["Our DFT code projects the states on free atoms' orbitals, made orthogonal by Löwdin's method, and our own script averages over energy, so counts and shares are approximate.", "A shell's centre is the mean energy of the middle 80% of its filled states, over all its element's atoms, and its marks are the means around their 10% and 90% points. Its count includes its share of the bonds, so a formally empty shell has one too.", "Energies are from the Fermi level, and states are counted down to −17 eV. A shell may have gaps between its marks, so its centre is a mean and needn't be a level. Weight in a distant band can pull a mark far out, and the centre too.", "Densities of states are of both spins, and are converged to about 5%, except beside narrow peaks and in dips. Those at the Fermi level are averaged over about 0.1 eV, so beside a steep edge they take in its tail.", "The rest of the states lies in shells that aren't named, such as most elements' outer s, or in no orbital, as between the atoms. Most metals' empty p shells aren't projected on, so their neighbours' counts and shares take in part of that weight.", "The d shell of Sc is wide enough to take in part of the neighbours' states, so its weight in the filled states and at the Fermi level can be too high.", "These states are calculated without spin–orbit coupling, which would split Hf 5d."], "values": {"filled_shells": {"Sc 3d": {"electrons_per_atom": 1.8, "centre_eV": null, "lower_mark_eV": null, "upper_mark_eV": -0.2}, "Hf 5d": {"electrons_per_atom": 2.8, "centre_eV": null, "lower_mark_eV": null, "upper_mark_eV": -0.5}, "S 3p": {"electrons_per_atom": 4.7, "centre_eV": -4.4, "lower_mark_eV": -6.1, "upper_mark_eV": -3.0}}, "states_at_the_fermi_level_per_eV_per_atom": 0.54, "mean_states_per_eV_per_atom_in_ranges_from_the_fermi_level": {"−1.5 to 0 eV": 0.13, "−0.3 to 0 eV": 0.45, "0 to 0.3 eV": 0.54, "0 to 1.5 eV": 0.64}, "shares_at_the_fermi_level_percent": {"Hf 5d": 46, "Sc 3d": 36, "S 3p": 12, "the rest": 6}, "states_at_the_fermi_level_per_eV_per_atom_of_its_element": {"Sc 3d": 0.98, "Hf 5d": 1.23, "S 3p": 0.11}}, "structure": {"cell": {"a": 6.454, "b": 3.643, "c": 9.15, "beta": 102.82}, "sites": [["Sc", "2e", 0.2309, 0.25, 0.4816], ["Hf", "2e", 0.3621, 0.25, 0.8456], ["S", "2e", 0.5455, 0.25, 0.3392], ["S", "2e", 0.7404, 0.25, 0.9938], ["S", "2e", 0.9888, 0.25, 0.6721]], "relaxed_in": "r²SCAN", "starting_structure": "a calculated one from the Alexandria database"}, "ground_state": {"method": "r²SCAN", "program": "our DFT code", "energy_above_hull_meV_per_atom": 62, "magnetic_order": "none"}, "notes_on_the_results": {"notes": ["Part of Sc 3d lies far down, among the s bands, which pull its lower mark down to −10.2 eV, and can pull its centre too, which comes out at −3.88 eV, so neither is given as a value.", "Part of Hf 5d lies far down, among the s bands, which pull its lower mark down to −12.3 eV, and can pull its centre too, which comes out at −4.89 eV, so neither is given as a value.", "Within 1.5 eV of the Fermi level the density of states, per eV and atom and averaged over about 0.1 eV, is highest (0.98) at +1.10 eV. Unaveraged, it is under 0.002, as in a gap or a very light band, from about −2.13 to −0.73 eV."]}, "run_times": {"this_property": ["Our DFT code, r²SCAN single point with density of states (10 atoms, 240 k-points, 1,584-point k-mesh for the density of states): 38 s on 16 vCPUs (AMD EPYC)."]}}